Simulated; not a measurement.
{"formula": "FrSiS3", "space_group": "Cc", "property": "relaxed structure and formation energy", "method": {"name": "r²SCAN+rVV10", "program": "dft", "known_error": "On compounds with a large volume per atom in our tests, it missed measured formation enthalpies by 0.06 eV per atom and volumes by 1.7% on average."}, "notes": ["The values with spin–orbit coupling rest on a further run, with no atom moved. All the others leave it out.", "The hull is built from a list of measured and predicted phases of these elements, in the same method. Most of those were relaxed by a learned potential and then loosely by DFT, which in a few left the potential's cell as it was.", "A label such as Fr1 counts that element's sites, in the structure's order.", "Nearly all the compounds of Fr from which the hull is built are copies of like elements' compounds, so a missing competing phase is likelier than usual.", "Francium has no stable isotope, so this crystal is radioactive.", "The gap in r²SCAN+rVV10 is typically 20 to 30% too narrow, by our tests."], "caution": "Some of these results are doubtful; see the notes after them.", "structure": {"cell": {"a": 7.741, "b": 12.517, "c": 12.03, "beta": 91.64}, "sites": [["Fr", "4a", 0, 0.0886, 0], ["Fr", "4a", 0.101, 0.2241, 0.3019], ["Si", "4a", 0.1036, 0.4471, 0.7395], ["Si", "4a", 0.4611, 0.0526, 0.4983], ["S", "4a", 0.1429, 0.294, 0.8225], ["S", "4a", 0.2088, 0.3626, 0.978], ["S", "4a", 0.2815, 0.1472, 0.5678], ["S", "4a", 0.3183, 0.4594, 0.2307], ["S", "4a", 0.3907, -0.0103, 0.3334], ["S", "4a", 0.505, 0.1018, 0.0783]], "relaxed_in": "r²SCAN+rVV10", "before_relaxation": {"source": "a guess, made by putting other elements into another crystal's structure, with its cell estimated from like compounds, by learned potentials and a fit to DFT's volumes", "space_group": "Cc", "cell": {"a": 7.976, "b": 12.805, "c": 11.98, "beta": 97.77}, "sites": [["Fr", "4a", 0, 0.0771, 0], ["Fr", "4a", 0.0735, 0.2457, 0.283], ["Si", "4a", 0.0901, 0.4365, 0.717], ["Si", "4a", 0.454, 0.0589, 0.4698], ["S", "4a", 0.1338, 0.2857, 0.805], ["S", "4a", 0.1984, 0.3571, 0.9666], ["S", "4a", 0.2826, 0.1492, 0.5402], ["S", "4a", 0.3015, 0.469, 0.2257], ["S", "4a", 0.3725, 0.0079, 0.2956], ["S", "4a", 0.4964, 0.0994, 0.0425]]}}, "values": {"formation_energy_eV_per_atom": -1.024, "energy_above_hull_meV_per_atom": 0, "band_gap_eV": 2.97, "gap_is_direct": true, "least_direct_gap_eV": 2.97, "density_g_per_cm3": 3.96, "volume_Å3_per_atom": 29.13, "magnetic_order": "none", "formation_energy_with_spin_orbit_eV_per_atom": -1.025, "band_gap_with_spin_orbit_eV": 2.95, "least_direct_gap_with_spin_orbit_eV": 2.95, "dimensions_of_bonding": 3, "is_polar": true, "nearest_neighbours_Å": {"Si–S": 2.03, "S–S": 2.11, "Fr–S": 3.51}, "neighbours": {"Fr1": "10 S at 3.54 to 4.00 Å and 1 Si at 3.98 Å", "Fr2": "12 S at 3.51 to 4.45 Å, 1 Fr at 4.06 Å and 4 Si at 4.18 to 4.52 Å [1 more S at 5.22 Å]", "Si1 and Si2": "4 S at 2.03 to 2.21 Å [SiS₄ tetrahedron, angles 97 to 117°]", "S1": "1 S at 2.11 Å, 1 Si at 2.18 Å (S–S–Si 94°) and 3 Fr (1 at 3.54, 1 at 3.57 and 1 at 4.20 Å)", "S2": "1 S at 2.11 Å, 1 Si at 2.21 Å (S–S–Si 96°) and 4 Fr at 3.62 to 4.37 Å", "S3": "1 Si at 2.03 Å and 4 Fr at 3.58 to 4.03 Å", "S4": "1 Si at 2.04 Å and 4 Fr (3 at 3.51 to 3.55 and 1 at 4.05 Å)", "S5": "2 Si at 2.17 and 2.19 Å (100° apart) and 3 Fr (1 at 3.71, 1 at 3.73 and 1 at 3.80 Å)", "S6": "2 Si at 2.15 and 2.18 Å (101° apart) and 4 Fr at 3.98 to 4.45 Å"}, "shortest_distances_of_other_pairs_Å": {"Si–Si": 3.33}, "lowest_mixture_of_other_formulas": [{"formula": "Fr2SiS4", "space_group": "C2/m", "share_of_atoms": 0.7, "formation_energy_eV_per_atom": -1.141, "structure_is_by_analogy": true}, {"formula": "SiS2", "space_group": "P2_1/c", "share_of_atoms": 0.3, "formation_energy_eV_per_atom": -0.753, "structure_is_from": "the Materials Project"}], "energy_above_that_mixture_meV_per_atom": 0}, "notes_on_the_results": {"notes": ["DFT reaches this structure both by itself and after a learned potential has taken the relaxation's first steps. No distortion of lower symmetry was looked for, except any that an order of spins or orbitals brings, so the crystal may be unstable against one.", "The crystal's relaxation moved far from the starting structure.", "Through its 4 S, each Si shares corners with 2 Si (Si–S–Si 100 to 101°). That count leaves out Fr.", "The formation energy is relative to bcc Fr (a calculated form, as the solid has never been made), diamond Si and orthorhombic S₈.", "The SiS₂ in the mixture lies 7 meV per atom below a measured form, which is in space group Ibam (COD 1010272).", "Another structure of this formula, one built by analogy with a form of CsSnS₃, in space group P-1, lies 34 meV per atom above the crystal.", "No moments survive from a start with parallel spins.", "The band gap is direct, at a point near k = (0, 0.11, 0). Here k is in the reciprocal axes of the conventional cell."]}, "run_times": {"relaxation_and_ground_state": ["The learned potential PET-MAD, first guess at the structure, which DFT may not use (20 atoms): 15 s on 4 vCPUs (AMD EPYC).", "r²SCAN+rVV10 single point, 3 runs (20 atoms): from 18 s (75 k-points) to 28 s (18 k-points, spin-polarised) on 16 vCPUs (AMD EPYC), summing to 73 s.", "r²SCAN+rVV10 single point (20 atoms, 12 k-points): 45 s on 4 vCPUs (AMD EPYC).", "r²SCAN+rVV10 relaxation, 3 runs (20 atoms): from 18 s (12 k-points, 2 steps) to 2.8 min (12 k-points, 11 steps) on 16 vCPUs, summing to 5.0 min.", "r²SCAN+rVV10 single point with band energies, 3 runs (20 atoms, 18 k-points): from 17 s (bands at 31 k-points) to 67 s (bands at 55 k-points) on 16 vCPUs, summing to 2.0 min.", "r²SCAN+rVV10+SOC single point with band energies (20 atoms, 12 k-points, bands at 11 k-points): 4.7 min on 16 vCPUs (Intel Xeon).", "Together these used 3.5 vCPU-hours."]}}